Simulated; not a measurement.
{"formula": "Sr2Ir2Ga", "space_group": "C2/c", "property": "Bader charges", "method": {"name": "r²SCAN, with Bader's analysis of the density", "program": "our DFT code", "known_error": "In our tests on over 100 crystals, our DFT code's and VASP's mean charges of an element differed by 0.01 e in the median, and by about 0.3 e at most, in perchlorates, where our DFT code's match a calculation with all the electrons."}, "notes": ["A Bader charge is not an oxidation state: in a salt it's usually smaller, and in an alloy it also counts how the atoms share the space.", "Our own script averages the atoms' charges, and gives any maximum of the density on a bond between two like atoms of a non-metal or metalloid to those atoms.", "Electrons between the atoms, as in an electride, count as an atom's unless the density has a maximum there.", "The values leave out spin–orbit coupling."], "structure": {"cell": {"a": 10.042, "b": 6.056, "c": 7.723, "beta": 101.36}, "sites": [["Sr", "8f", 0.1466, 0.1382, 0.1402], ["Ir", "8f", 0.1391, 0.3521, 0.5098], ["Ga", "4e", 0, 0.5756, 0.25]], "relaxed_in": "r²SCAN", "starting_structure": "a calculated one from the Open Quantum Materials Database"}, "values": {"mean_charges_e": {"Sr": 1.31, "Ir": -1.39, "Ga": 0.16}, "mean_basin_volumes_Å3": {"Sr": 19.0, "Ir": 29.1, "Ga": 19.1}}, "ground_state": {"method": "r²SCAN", "program": "our DFT code", "energy_above_hull_meV_per_atom": 7, "magnetic_order": "none"}, "run_times": {"this_property": ["Our DFT code, r²SCAN single point with Bader charges (10 atoms, 405 k-points): 18 s on 16 vCPUs (AMD EPYC)."]}}